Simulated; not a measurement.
{"formula": "MnFe6Ga6", "space_group": "Immm", "property": "dilute substitutional solute", "of": {"solute": "Al"}, "method": {"name": "r²SCAN supercell, relaxed in a fixed cell and corrected for its strain", "program": "dft", "known_error": "In pure non-magnetic metals, plain r²SCAN missed 22 measured heats of solution by 0.13 eV on average and up to 0.5, 32 changes of volume by 0.6 Å³ and up to 3.8, with transition metals' the worst, and 18 bindings with a vacancy by 0.07 eV and up to 0.2, and all three heats at saturation were 0.3 to 0.7 eV too high; no compound was checked; no magnet was checked in this functional."}, "notes": ["One atom of Al took the place of one of Ga or Fe or Mn in a ferromagnetic supercell of 52 atoms that repeats every 9.8 Å, and the atoms were relaxed in the fixed cell. Each of six unlike sites was calculated.", "An element's sites are numbered in the order in which the structure lists them.", "The remaining notes are on the crystal's structure and ground state.", "r²SCAN can give a metal moments that are too large, or that the real one lacks, and can choose the wrong order."], "caution": "Some of these results are doubtful; see the notes after them.", "structure": {"cell": {"a": 4.951, "b": 8.422, "c": 8.55}, "sites": [["Mn", "2a", 0, 0, 0], ["Fe", "4h", 0, 0.2536, 0.5], ["Fe", "8k", 0.25, 0.25, 0.25], ["Ga", "4g", 0, 0.3086, 0], ["Ga", "4i", 0, 0, 0.3364], ["Ga", "4j", 0.5, 0, 0.1699]], "relaxed_in": "r²SCAN", "starting_structure": "a calculated one from the Alexandria database"}, "values": {"replaces": "Ga", "site": ["Ga", "4i", 0, 0, 0.3364], "heat_of_solution_from_its_element_eV": -0.34, "chemical_potential_of_the_replaced_atom_for_that_heat_from_its_element_eV": -0.14, "heat_of_solution_at_saturation_eV": 0.06, "change_of_volume_Å3_per_solute_atom": -0.7, "solute_moment_μB": -0.1}, "ground_state": {"method": "r²SCAN", "program": "dft", "energy_above_hull_meV_per_atom": 0, "magnetic_order": "ferromagnetic"}, "notes_on_the_results": {"notes": ["Its heat of solution on Ga2 is −0.34 eV, counted from fcc Al (space group Fm-3m), so dissolving it gives off heat. That is for the growth of the host that favours the solute most, with a chemical potential, counted from the element at 0 K, of −0.14 eV for Ga, in equilibrium with solid Fe₃Ga from the Materials Project and solid MnGa from the Materials Project. The heat would be −0.31 eV on Ga3, −0.29 eV on Ga1, 0.09 eV on Fe1, 0.10 eV on Fe2 and 0.36 eV on Mn, in the growth that favours each. So those differences needn't be site preferences. The Al prefers the site of Ga2 to that of Fe1 by 0.48 eV where the host is grown poorest in Ga, the site of Ga2 to that of Fe1 by 0.37 eV where it is poorest in Fe, and the site of Ga2 to that of Fe1 by 0.42 eV where it is poorest in Mn. At saturation the heat on Ga2 is 0.06 eV, with chemical potentials, counted from the elements at 0 K, of −0.34 eV for Al and −0.08 eV for Ga, in equilibrium with solid MnGa from the Materials Project, solid FeGa₃ from the Materials Project and solid Fe₂Al from Alexandria. That heat depends on how stable solid Fe₂Al really is, for which only a predicted structure was used. The higher the heat at saturation, the less dissolves.", "With the Al on Ga2, relaxing moves the nearest atoms: 6 Fe by under 0.01 Å; 3 Ga by 0.02 Å inwards; 1 Mn by 0.03 Å inwards. The Al ends 0.03 Å off the site, and as nearest neighbours has 6 Fe at 2.56 Å, 3 Ga at 2.76 to 2.85 Å and 1 Mn at 2.87 Å. By the cell's stress and the host's bulk modulus, each atom of Al would shrink the crystal by 0.7 Å³, or 5% of a mean atom's volume. The Al has a moment of 0.11 μB, against the host's. It changes the crystal's net moment by −0.16 μB.", "On Ga3 the Al would change the volume by −0.4 Å³, has a moment of 0.11 μB against the host's, and has 6 Fe at 2.54 Å, 3 Ga at 2.82 to 2.90 Å and 2 Mn at 2.87 Å. On Ga1 it would change the volume by −0.6 Å³, has next to no moment, and has 6 Fe at 2.58 Å, 1 Mn at 2.60 Å and 1 Ga at 2.92 Å. On Fe1 it would change the volume by +4.1 Å³, has next to no moment, and has 4 Fe at 2.47 Å and 6 Ga at 2.61 to 2.69 Å. On Fe2 it would change the volume by +4.2 Å³, has next to no moment, and has 4 Fe at 2.47 Å and 6 Ga at 2.61 to 2.66 Å. On Mn it would change the volume by +3.0 Å³, ends 0.70 Å off the site, has next to no moment, and has 2 Ga at 2.45 to 2.90 Å and 6 Fe at 2.82 Å.", "No site between the atoms was calculated. Each cell was relaxed again after the Al had been pushed 0.3 Å off its place, so that no symmetry could hold it. That lowered the cell's energy by 0.21 eV for the lone Al on Mn, and the results above are for that form. A lower form may still have been missed. Zero-point motion and the entropy of vibrations are left out."]}, "run_times": {"this_property": ["Choice of a supercell: 2 s on 16 vCPUs (AMD EPYC).", "r²SCAN single point (13 atoms, 864 k-points, spin-polarised): 62 s on 4 vCPUs (AMD EPYC 9R45).", "r²SCAN single point, 9 runs (spin-polarised): from 45 s (13 atoms, 864 k-points) to 21 min (52 atoms, 6×6×6 k-mesh) on 16 vCPUs, summing to 54 min.", "r²SCAN relaxation in a fixed cell, 19 runs (52 atoms, 3×3×3 k-mesh, spin-polarised): from 44 s (4 steps) to 4.9 min (5 steps) on 16 vCPUs, summing to 41 min.", "Together these used 26 vCPU-hours.", "Its runs, timed or not, include those on the perfect crystal, but not any shared ones behind its elements' energies and its competing phases."]}}